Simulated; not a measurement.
{"formula": "Tl4Ta2S11", "space_group": "P-1", "property": "the paramagnet's gap, local moments and mass enhancement, from its d electrons' repulsion", "method": {"name": "DFT+DMFT, starting from the crystal as relaxed in r²SCAN+rVV10", "program": "w2dynamics 1.1.5; Quantum ESPRESSO 7.5; TRIQS 4.0.2", "settings": {"double_counting": "fixed", "kelvin": 600, "anion_u": true}, "run_in": "r²SCAN+DMFT at 600 K with a fixed double counting", "by_quantity": ["band gap: r²SCAN+DMFT at 600 K with a fixed double counting, paramagnetic"], "in_general": "Dynamical mean-field theory solves open d shells' density–density repulsion by quantum Monte Carlo, without magnetic order, spin–orbit coupling or correlations between atoms. It starts from DFT, with a fixed U lowering anions' p levels. U is from linear response (±0.5 eV), and J 70% of the atom's. Gaps are mostly within 1 eV of measurement (Fe₂O₃'s is nearly doubled), γ within about threefold. Some Mott insulators stay metallic. Its bands are r²SCAN's, or PBEsol's if that loop fails, lets a d count run away or loses a high spin. In our tests its gaps on r²SCAN's and PBEsol's bands differed by up to about 0.8 eV, either way. On r²SCAN's its γ was lower in 9 of 10 metals, typically by 15%, and so further below measurement in 8. On r²SCAN's bands over a third of the high-spin oxides of Mn, Fe and Co didn't settle, and so got no values. On PBEsol's, the fluoride MnF₂'s gap is 2 to 4 eV too narrow. Quantum ESPRESSO gives the bands and U. TRIQS gives the orbitals and lattice sums, and w2dynamics the Monte Carlo, which TRIQS repeats. Our own scripts run the loop, fit the self-energy, and derive gaps, masses and γ.", "caveats": ["A broad band may give none, though it holds many states. The gap is found from a self-energy that is continued from imaginary frequencies, so gaps that differ by under about 0.4 eV may differ only by noise.", "Hund's coupling, the double counting and the use of a U on anions were chosen here to suit measured gaps, masses and heat capacities, perhaps including this crystal's."]}, "values": {"paramagnet's_state_by_DMFT_(insulator_semimetal_bad_metal_damped_metal_or_Fermi_liquid)": "insulator", "paramagnet's_gap_by_DMFT_in_eV": 2.0, "magnetic_ions'_share_of_the_states_at_the_poorer_edge_of_the_gap_by_DMFT_taken_as_0_if_there_is_no_gap_or_a_wide_band_sets_it_in_%": 0, "mass_enhancement_by_DMFT": null, "electronic_heat_capacity_coefficient_γ_by_DMFT_per_formula_unit_in_mJ/(mol_K²)": null, "paramagnet's_largest_lasting_local_moment_along_one_axis_by_DMFT_in_μB": 0, "largest_instantaneous_local_moment_along_one_axis_by_DMFT_in_μB": 1.58}, "structure": {"cell": {"a": 7.716, "b": 8.872, "c": 13.251, "alpha": 73.02, "beta": 88.76, "gamma": 85.9}, "sites": [["Tl", "2i", 0.0035, 0.278, 0.3834], ["Tl", "2i", 0.2494, 0.5902, 0.9169], ["Tl", "2i", 0.2819, 0.0278, 0.9316], ["Tl", "2i", 0.4347, 0.2391, 0.522], ["Ta", "2i", 0.1644, 0.8887, 0.3105], ["Ta", "2i", 0.3824, 0.631, 0.198], ["S", "2i", 0.0295, 0.3208, 0.616], ["S", "2i", 0.0966, 0.9337, 0.7484], ["S", "2i", 0.1028, 0.5589, 0.1532], ["S", "2i", 0.1081, 0.8003, 0.1318], ["S", "2i", 0.1322, 0.1381, 0.1693], ["S", "2i", 0.2296, 0.9593, 0.4571], ["S", "2i", 0.2307, 0.5989, 0.3903], ["S", "2i", 0.3826, 0.5156, 0.685], ["S", "2i", 0.4583, 0.3467, 0.257], ["S", "2i", 0.4666, 0.8675, 0.2465], ["S", "2i", 0.4813, 0.2994, 0.9636]], "relaxed_in": "r²SCAN+rVV10", "starting_structure": "a measured one from the Crystallography Open Database"}, "notes_on_the_results": {"notes": ["DFT+DMFT of the paramagnet at 600 K, by w2dynamics and TRIQS on Quantum ESPRESSO's r²SCAN bands without spin (with a GGA's pseudopotentials). The p levels are lowered by a fixed U, from linear response in other compounds: 3 eV on S. The d shells have U from linear response in PBEsol and J at 70% of the free atom's: 2.6 and 0.45 eV for Ta1; 2.6 and 0.45 eV for Ta2. Spin–orbit coupling is left out, though in Ta it can decide the state. The double counting is fixed at the bands' own d counts, which holds the shells near those, in place of the density's feedback.", "The paramagnet is an insulator, with a gap of 2.0 eV, where the bands have a gap of 2.0 eV. In their nearest 0.5 eV, the main bodies of states are 1% Ta1 d and 2% Ta2 d on the filled side and 24% Ta1 d and 32% Ta2 d on the empty one.", "Ta1's d shell holds 3.46 electrons with its share of the bonds (3.50 in the bands), and that number fluctuates by ±1.21. Electrons in each orbital: 0.57; 0.59; 0.72; 0.79; 0.80.", "Ta1's moment is 1.58 μB at any instant, as a root mean square along one axis, and 0.00 μB of that lasts rather than being screened. Its d states peak at about −3.2 and +1.7 eV from the middle of the gap.", "Ta2's d shell holds 3.46 electrons with its share of the bonds (3.50 in the bands), and that number fluctuates by ±1.20. Electrons in each orbital: 0.56; 0.58; 0.72; 0.78; 0.82.", "Ta2's moment is 1.58 μB at any instant, as a root mean square along one axis, and 0.00 μB of that lasts rather than being screened. Its d states peak at about −3.2 and +1.7 eV from the middle of the gap. Peaks that lie over 1 eV away are rough, and may merge. A broad band may give none, though it holds many states. The gap is found from a self-energy that is continued from imaginary frequencies, so gaps that differ by under about 0.4 eV may differ only by noise."]}, "run_times": {"this_calculation": ["Quantum ESPRESSO, DFPT@PBEsol linear-response Hubbard U with its ground state (34 atoms, 2 perturbed atoms, coarse k- and q-meshes): 14 min on 16 vCPUs (Intel Xeon)."]}}